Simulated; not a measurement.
{"formula": "Cd5(BO3)3F", "space_group": "Cm", "property": "Seebeck coefficient against doping and temperature", "of": {"carriers": "electrons"}, "method": {"name": "Boltzmann equation at a constant relaxation time, on r²SCAN's bands with spin–orbit coupling", "program": "The DFT code and BoltzTraP2 26.3.1", "known_error": "In our only tests with gaps over 1 eV in r²SCAN, on three oxides and TiCoSb, whose gaps reach 2.2 eV, it fell short of all 14 measured coefficients, typically by a third."}, "notes": ["BoltzTraP2 interpolated the bands from 148 k-points that symmetry leaves distinct, and misses further points near the edges by about 1 meV.", "Each mass is that of one parabolic band with as many electrons and the same conductivity or Seebeck coefficient.", "The values without an axis are for grains of all orientations side by side. In so low a symmetry the axes are the conductivity's principal ones, which are found anew at each doping and temperature.", "While one sign of carrier conducts, the coefficient depends on how the relaxation time changes with energy, and not on its length. The second set of values has scattering in proportion to the density of states, which in doped crystals missed measurements by more, nearly always falling short, and sometimes had the wrong sign.", "The highest power factor is sought among the dopings of 10¹⁷ to 10²¹ per cm³ that give the coefficient the carriers' own sign, and leave the Fermi level within 0.5 eV of the gap.", "Doping only moves the Fermi level in the static crystal's bands, which is crude at 10²¹ per cm³. Phonon drag and polarons are left out, and whether the crystal can be so doped or so heated isn't calculated.", "The remaining notes are on the crystal's structure and ground state.", "The gap of an oxide of Zn, Cd, In or tetravalent Sn in r²SCAN is often half the real one."], "caution": "Some of these results are doubtful; see the notes after them.", "values": {"net_doping_per_cm3": [1e+18, 1e+19, 1e+20, 1e+21], "seebeck_coefficient_microvolt_per_K": {"300 K": [-372, -185, -55, null], "600 K": [-462, -268, -102, null], "900 K": [-516, -320, -141, null]}, "seebeck_coefficient_with_scattering_by_density_of_states_microvolt_per_K": {"300 K": [-323, -144, -34, null], "600 K": [-414, -222, -69, null], "900 K": [-466, -271, -100, null]}, "seebeck_coefficient_by_axis_microvolt_per_K": {"best conducting": {"300 K": [-372, -184, -54, null], "600 K": [-462, -268, -102, null], "900 K": [-515, -319, -141, null]}, "second": {"300 K": [-372, -185, -54, null], "600 K": [-462, -268, -102, null], "900 K": [-516, -319, -141, null]}, "third": {"300 K": [-373, -185, -55, null], "600 K": [-463, -269, -104, null], "900 K": [-517, -321, -143, null]}}, "conductivity_over_relaxation_time_1e18_per_ohm_m_s": {"300 K": [0.071, 0.71, 6.7, null], "600 K": [0.069, 0.69, 6.6, null], "900 K": [0.068, 0.67, 6.5, null]}, "conductivity_over_relaxation_time_by_axis_1e18_per_ohm_m_s": {"best conducting": {"300 K": [0.076, 0.76, 7.1, null], "600 K": [0.074, 0.74, 7.0, null], "900 K": [0.072, 0.72, 6.9, null]}, "second": {"300 K": [0.07, 0.7, 6.6, null], "600 K": [0.068, 0.68, 6.5, null], "900 K": [0.066, 0.66, 6.4, null]}, "third": {"300 K": [0.067, 0.67, 6.4, null], "600 K": [0.066, 0.65, 6.3, null], "900 K": [0.064, 0.64, 6.2, null]}}, "fermi_level_above_the_conduction_band_bottom_eV": {"300 K": [-0.04, 0.03, 0.19, null], "600 K": [-0.15, -0.02, 0.18, null], "900 K": [-0.27, -0.08, 0.16, null]}, "conductivity_mass_in_electron_masses": {"300 K": [0.4, 0.4, 0.42, null], "600 K": [0.41, 0.41, 0.43, null], "900 K": [0.42, 0.42, 0.43, null]}, "seebeck_mass_in_electron_masses": {"300 K": [0.39, 0.39, 0.4, null], "600 K": [0.39, 0.39, 0.4, null], "900 K": [0.4, 0.4, 0.4, null]}, "highest_power_factor_over_relaxation_time_1e10_W_per_m_K2_s": {"300 K": 2.6, "600 K": 7.2, "900 K": 13}, "doping_at_that_power_factor_per_cm3": {"300 K": 2e+19, "600 K": 6e+19, "900 K": 1e+20}, "seebeck_coefficient_at_that_power_factor_microvolt_per_K": {"300 K": -128, "600 K": -135, "900 K": -134}, "gap_of_these_bands_eV": 2.26}, "structure": {"cell": {"a": 8.039, "b": 15.888, "c": 3.431, "beta": 99.59}, "sites": [["Cd", "2a", 0, 0, 0], ["Cd", "4b", 0.1076, 0.3813, 0.2874], ["Cd", "4b", 0.2296, 0.1765, 0.6274], ["B", "2a", 0.3512, 0, 0.6775], ["B", "4b", 0.4106, 0.3032, 0.0453], ["O", "2a", 0.1794, 0, 0.5796], ["O", "4b", 0.0497, 0.1448, 0.0613], ["O", "4b", 0.2552, 0.3263, 0.8391], ["O", "4b", 0.4215, 0.2273, 0.2394], ["O", "4b", 0.4373, 0.0753, 0.7259], ["F", "2a", 0.7947, 0, 0.395]], "relaxed_in": "r²SCAN", "starting_structure": "a measured one from the Crystallography Open Database"}, "ground_state": {"method": "r²SCAN", "program": "dft", "energy_above_hull_meV_per_atom": 1, "magnetic_order": "none"}, "notes_on_the_results": {"notes": ["The bands have a gap of 2.26 eV, against a gap of 2.26 eV without spin–orbit coupling.", "Within 0.3 eV of their bottom, the conduction bands have minima at Γ (one valley).", "A null Seebeck coefficient at one doping is where the Fermi level would lie over 0.5 eV beyond the gap, which wasn't calculated."]}, "run_times": {"this_property": ["r²SCAN+SOC single point with band energies, 3 runs (18 atoms, 48 k-points): from 31 s (bands at 42 k-points) to 37 s (bands at 82 k-points) on 16 vCPUs (AMD EPYC), summing to 1.7 min.", "BoltzTraP2, band interpolation and Boltzmann transport (18 atoms, 18 bands, 148 irreducible k-points): 8 s on 4 vCPUs (AMD EPYC).", "BoltzTraP2, band interpolation and search for valleys (18 atoms, 18 bands, 148 irreducible k-points): 4 s on 4 vCPUs (AMD EPYC).", "Together these used 29 vCPU-minutes."]}}